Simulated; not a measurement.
{"what": "the O 1s, Zn 2p and Ga 2p XPS lines at a defect", "defect": "a vacancy of O", "passivant": "2 H", "place": "0.3 Å into the amorphous InGa₃Zn₂O₈ from interface 1, amorphous InGa₃Zn₂O₈ under amorphous Al₂O₃", "stack": "amorphous Al₂O₃ on amorphous InGa₃Zn₂O₈", "series": ["XPS lines: 2 H at the O vacancy of amorphous InGa₃Zn₂O₈ in a stack of amorphous Al₂O₃ on amorphous InGa₃Zn₂O₈, by its depth at interface 1, amorphous InGa₃Zn₂O₈ under amorphous Al₂O₃"], "model": "The clean cell has 270 atoms and is 11.0 × 11.0 Å in the plane. It repeats 14 Å of amorphous InGa₃Zn₂O₈ and 11 Å of amorphous Al₂O₃, with no vacuum. The periodic stack has 14 Å of amorphous InGa₃Zn₂O₈ and 11 Å of amorphous Al₂O₃, with two abrupt interfaces and no hydrogen. Both glasses were melted and quenched together, with walls to keep their cations from mixing, on the learned potential NEP89, and then annealed on the learned potential PET-MAD, while a restraint kept the layers from polarising along the normal. This one was chosen from 8 that r²SCAN relaxed, by their energies, gaps, built-in fields and odd coordinations. It was quenched as InGaZnO₄, and Ga then replaced half of the In, evenly in depth and on the sites with fewer neighbours. r²SCAN aged it by keeping whichever of 1022 local disturbances lowered it, and relaxed its atoms and its period at a fixed area. The glass rearranged on that replacement, with atoms moving by up to 2.2 Å, so a site may have other neighbours than in the InGaZnO₄ stack. It is one model of many possible local structures.", "method": "XPS binding energies by ΔSCF in VASP 6.6.1, with plane waves to 420 eV and PAW potentials, in the screened hybrid HSE06, the meta-GGA r²SCAN and the GGA PBEsol, each self-consistent. A binding energy is the total energy with one core electron taken from one atom, less the ground state's, with the atoms held. The valence electrons relax about the hole. The hole is spherical and has no spin, and the other core electrons are frozen, so there are no multiplets, spin–orbit splittings, satellites or widths. The structures were relaxed beforehand in our DFT code's HSE06. The runs have the one k-point (¼, ¼, ¼). The electron leaves the cell, and the hole's periodic images are removed by this study's own solution of Komsa and Pasquarello's model, with the layers' calculated optical permittivities. That leaves a lone hole at its nearest interface, with the thick layer on each side going on for ever, and with any layer of under 8.5 Å between them as it is. No layer has free carriers. The defect has the lowest form that a search found near its site, from starts that were built by rule or proposed by learned potentials. It's named as it was built, and its bonds show what it became. Only a few of the added and near atoms have a hole. Most near ones were picked for a bond to an added atom or for the largest change of their potential in our DFT code, so they aren't typical. Each charge has the spin that a search for lower electronic states found in our DFT code, and keeps it with the hole. Of the charges that stayed at the defect, those given are up to three that HSE06 has lowest as the Fermi level crosses the upper half of the gap of amorphous InGa₃Zn₂O₈, with the one at its top, and the neutral one of a bare O vacancy. None under −4 was tried, and those over +4 only for some impurities and added protons. The defect's own images are removed by that model too, with static permittivities, and its cell is lined up with the clean stack at the far atoms. The PAW files are Al_GW, Ga_d, H, In_d, O and Zn. VASP's warning from BRMIX comes once, as a charged cell's run starts from neutral atoms' densities, and is harmless there. Where mixing didn't settle, a run went on by direct minimisation, and any error from FEXCP is that first try's.", "known_errors": "Against measurements, this study's HSE06 values (r²SCAN's at metals) were off on average by 0.32 eV (28.4%) in 55 shifts of atoms at interfaces or defects (with the right sign in 50 of the 51 of 0.3 eV or more), 0.33 eV (12.1%) in 16 shifts between layers (with the right sign in 16 of the 16 of 0.3 eV or more) and 0.42 eV (42% of a typical shift of 1 eV) in 38 lines counted from another element's or from a metal's Fermi level. Our marks are 25% with nine right signs in ten for each of the first two groups, and 0.5 eV for the third. By those, the first misses. Without GeO₂'s values, whose miss led us to change Ge's PAW file, the first group was 0.29 eV (26.6%) off, and the first misses. 49 more measured values have no calculated one. A measured peak's assignment to a bonding is itself often inferred, and some were measured on another shell, as Ga's and Ge's 3d. Of the shifts in the first two groups, O's 12 were 0.50 eV (32.1%) off; Ga's 6 were 0.39 eV (55%) off, too small. As a test of the frozen core, HSE06's shifts between gas molecules were set against all-electron ΔSCF in PySCF: O 1s was, on average over 15 shifts, 0.02 eV (1%) off; Zn 2p was, on average over 2 shifts, 0.07 eV (5%) too small; Ga 2p was, on average over 2 shifts, 0.08 eV (5%) too large. In r²SCAN, a cell of twice the area moved six shifts in three clean stacks by up to 0.04 eV (4% of a shift of 1 eV), and a 4 × 4 mesh of k-points by up to 0.01. A shift between two layers includes this model's interface dipole. Its error can only be judged from the band offsets, which have the functional's own error too. Over this study's defects the size checks average 0.02, 0.03 and 0.07 eV at charges 0, ±1 and ±2 (about 9, 3 and 6% of the initial-state changes), though far-reaching forms have none. At ±3 and ±4, where few have one, the correction for the defect's images averages 0.4 eV (25%). No higher charge has one, so those are the least sure. ", "notes": ["With the defect in charge +4, the passivant has left the vacancy's neighbours, and bonds only to O215 and O61; Zn47 lies 1.3 Å from its own site in the clean stack; 23 bonds beyond the defect's own atoms have formed or broken, so the changes include a rearrangement of the stack; the far atoms' levels scatter by up to 0.15 eV about the model of its charge (15% of a shift of 1 eV), so the correction and line-up that all its values share are less sure.", "With the defect in charge +2, 7 bonds beyond the defect's own atoms have formed or broken, so the changes include a rearrangement of the stack.", "No value is given where the far atoms' levels don't move as a lone hole would move them, so that its images can't be removed. That is so in PBEsol for Zn47 in charge +4."], "conventions": "A shift is positive where the binding energy is higher, and counts from a layer's mean line in the clean stack: O 1s, Zn 2p and Ga 2p from that of the amorphous InGa₃Zn₂O₈ and O 1s from that of the amorphous Al₂O₃. A mean line is that of the layer's regular inner atoms, with their mean initial state and the mean screening of up to three of them. A shift's initial-state part is that of the core's Kohn–Sham level in the ground state, and its final-state part is the rest, which comes from how the hole is screened. Where both layers have an element, each atom's shift counts from the layer in which it lies. No shift between the two layers is given, since this model's interface dipole is probably far from a real stack's. Each binding energy is calculated as a difference from the same line in a gas, and put on an absolute scale by the measured O 1s at 539.9 eV in H₂O (as given in Huang, J. Chem. Theory Comput., 20, 7990, 2024) and Zn 2p₃/₂ at 1029.1 eV in Zn (as given in J. Chem. Phys., 68, 696, 1978). A shift uses no measured value. The valence edge of amorphous InGa₃Zn₂O₈ is its bulk's, at the layer's middle in the clean stack, in each functional's own bands, and a crystal's includes spin–orbit coupling. Its distance from this cell's last filled level is our DFT code's, with r²SCAN's for PBEsol. A measurement from the Fermi level is higher by that level's height over the edge. An IAO charge is an atom's charge in our DFT code's intrinsic atomic orbitals, in HSE06, without the hole. Atoms keep their numbers in the clean stack. A depth counts from the plane that divides two layers, which an interface's own atoms can lie on either side of. Interface 1 is amorphous InGa₃Zn₂O₈ under amorphous Al₂O₃. Interface 2 is amorphous InGa₃Zn₂O₈ over amorphous Al₂O₃. Added atoms follow the last. A change is an atom's binding energy with the defect, less its own in the clean stack. Places in Å count from the defect's centre, with z across the layers. In the model of the images the defect is three Gaussian charges of either sign, at that centre and 4 Å above and below it, which add up to its own and are fitted to the far atoms' levels.", "mean_lines_of_the_clean_stack": [{"line": "Ga 2p", "layer": "amorphous InGa₃Zn₂O₈", "inner_atoms": 18, "of_which_a_hole_counts_in_the_mean": 3, "shift_eV": "the zero", "Ga 2p binding energy from the valence edge of amorphous InGa₃Zn₂O₈, less that of gaseous GaCl₃ from the vacuum, eV": {"HSE06": -11.05, "r²SCAN": -10.27, "PBEsol": -10.0}, "standard_deviation_of_their_initial_state_shifts_in_PBEsol_eV": 0.25, "slope_of_the_layer's_initial_state_shifts_along_z_in_PBEsol_eV_per_nm": 0.11, "part of the line that is screening by the other layers, in the continuum model, eV": 0.03}, {"line": "Zn 2p", "layer": "amorphous InGa₃Zn₂O₈", "inner_atoms": 12, "of_which_a_hole_counts_in_the_mean": 3, "shift_eV": "the zero", "Zn 2p₃/₂ binding energy from the valence edge of amorphous InGa₃Zn₂O₈, eV": {"HSE06": 1019.13, "r²SCAN": 1019.85, "PBEsol": 1019.98}, "standard_deviation_of_their_initial_state_shifts_in_PBEsol_eV": 0.38, "slope_of_the_layer's_initial_state_shifts_along_z_in_PBEsol_eV_per_nm": 0.11, "part of the line that is screening by the other layers, in the continuum model, eV": 0.04}, {"line": "O 1s", "layer": "amorphous InGa₃Zn₂O₈", "inner_atoms": 45, "of_which_a_hole_counts_in_the_mean": 3, "shift_eV": "the zero", "O 1s binding energy from the valence edge of amorphous InGa₃Zn₂O₈, eV": {"HSE06": 528.02, "r²SCAN": 528.86, "PBEsol": 529.22}, "standard_deviation_of_their_initial_state_shifts_in_PBEsol_eV": 0.39, "slope_of_the_layer's_initial_state_shifts_along_z_in_PBEsol_eV_per_nm": 0.11, "part of the line that is screening by the other layers, in the continuum model, eV": 0.03}, {"line": "O 1s", "layer": "amorphous Al₂O₃", "inner_atoms": 39, "of_which_a_hole_counts_in_the_mean": 3, "shift_eV": "the zero", "standard_deviation_of_their_initial_state_shifts_in_PBEsol_eV": 0.45, "slope_of_the_layer's_initial_state_shifts_along_z_in_PBEsol_eV_per_nm": -0.11, "part of the line that is screening by the other layers, in the continuum model, eV": -0.04}], "the_same_atoms_in_the_clean_stack": [{"atom": "O215", "place": "2.6 Å into the amorphous Al₂O₃ from interface 1", "bonds_angstrom": {"Al154": 1.781, "Al164": 1.79, "Al192": 1.871}, "bond_angles_degrees": [94, 130, 136], "iao_charge": -0.89, "O 1s shift, eV": {"HSE06": 0.5, "r²SCAN": 0.47, "PBEsol": 0.43}, "parts_of_PBEsol's_shift_eV": {"initial_state": 0.4, "final_state": 0.03}}, {"atom": "O138", "place": "1.5 Å into the amorphous InGa₃Zn₂O₈ from interface 1", "bonds_angstrom": {"Ga3": 1.845, "Ga14": 1.869, "Zn59": 1.978}, "bond_angles_degrees": [96, 126, 138], "iao_charge": -0.92, "O 1s shift, eV": {"HSE06": -0.43, "r²SCAN": -0.38, "PBEsol": -0.34}, "parts_of_PBEsol's_shift_eV": {"initial_state": -0.56, "final_state": 0.22}}, {"atom": "Zn47", "place": "0.1 Å into the amorphous InGa₃Zn₂O₈ from interface 1", "bonds_angstrom": {"O246": 1.896, "O216": 1.934, "O226": 2.008, "O240": 2.038}, "iao_charge": 1.55, "Zn 2p shift, eV": {"HSE06": 0.53, "r²SCAN": 0.54, "PBEsol": 0.55}, "parts_of_PBEsol's_shift_eV": {"initial_state": 0.47, "final_state": 0.08}}, {"atom": "Ga11", "place": "0.5 Å into the amorphous InGa₃Zn₂O₈ from interface 1", "bonds_angstrom": {"O193": 1.808, "O216": 1.839, "O106": 1.87, "O101": 1.899}, "iao_charge": 1.08, "Ga 2p shift, eV": {"HSE06": 0.1, "r²SCAN": 0.12, "PBEsol": 0.13}, "parts_of_PBEsol's_shift_eV": {"initial_state": 0.08, "final_state": 0.05}}], "with_the_defect": [{"charge": "+4", "net_spin_moment_mu_B": 0, "Fermi levels at which our DFT code's HSE06 has it lowest of the charges that stayed at the defect, in eV over the valence edge of amorphous InGa₃Zn₂O₈ where that layer comes nearest, in a gap of 2.86 eV": [0.0, 2.18], "place": "1.1 Å into the amorphous Al₂O₃ from interface 1", "new_bonds_angstrom": {"Ga8–O130": 2.07, "Ga11–O264": 1.86, "Ga14–O115": 1.95, "Zn47–O204": 1.97, "Zn47–O253": 2.19, "O61–H272": 0.97, "O73–Al151": 2.16, "O82–Al176": 2.08, "O97–Al187": 1.98, "O98–Al182": 2.0, "O138–Al192": 1.74, "O139–Al141": 2.1, "Al150–O236": 1.88, "Al157–O230": 2.01, "Al178–O199": 1.89, "O215–H271": 0.98}, "broken_bonds_angstrom": {"Ga6–O258": 2.77, "Ga14–O138": 3.6, "Ga25–O106": 3.25, "Zn47–O226": 3.13, "Zn53–O253": 3.03, "O61–Al184": 2.77, "O82–Al149": 2.81, "O98–Al192": 2.84, "Al141–O219": 2.74, "Al150–O199": 3.17, "Al180–O230": 2.52, "Al187–O249": 2.42, "Al192–O215": 2.91}, "atoms_with_a_hole": [{"atom": "O215", "which": "bonded to the added H", "place": "2.4 Å into the amorphous Al₂O₃ from interface 1", "bonds_angstrom": {"H271": 0.98, "Al164": 1.778, "Al154": 1.87}, "bond_angles_degrees": [86, 96, 149], "iao_charge": -0.76, "O 1s shift, eV": {"HSE06": 3.53, "r²SCAN": 3.45, "PBEsol": 3.21}, "parts_of_PBEsol's_shift_eV": {"initial_state": 2.84, "final_state": 0.37}, "change_eV": {"HSE06": 3.03, "r²SCAN": 2.98, "PBEsol": 2.79}, "parts_of_PBEsol's_change_eV": {"initial_state": 2.44, "final_state": 0.35}}, {"atom": "O138", "which": "4.0 Å from the defect's centre", "place": "1.1 Å into the amorphous InGa₃Zn₂O₈ from interface 1", "bonds_angstrom": {"Al192": 1.74, "Ga3": 1.847, "Zn59": 2.006}, "bond_angles_degrees": [117, 117, 118], "iao_charge": -0.96, "O 1s shift, eV": {"HSE06": 0.8, "r²SCAN": 0.8, "PBEsol": 0.76}, "parts_of_PBEsol's_shift_eV": {"initial_state": 0.26, "final_state": 0.5}, "change_eV": {"HSE06": 1.22, "r²SCAN": 1.18, "PBEsol": 1.1}, "parts_of_PBEsol's_change_eV": {"initial_state": 0.82, "final_state": 0.28}}, {"atom": "Zn47", "which": "2.9 Å from the defect's centre", "place": "0.4 Å into the amorphous InGa₃Zn₂O₈ from interface 1", "bonds_angstrom": {"O246": 1.885, "O204": 1.965, "O240": 1.998, "O253": 2.185}, "iao_charge": 1.54, "Zn 2p shift, eV": {"HSE06": 2.04, "r²SCAN": 1.96}, "change_eV": {"HSE06": 1.5, "r²SCAN": 1.42}}, {"atom": "Ga11", "which": "2.2 Å from the defect's centre", "place": "0.4 Å into the amorphous InGa₃Zn₂O₈ from interface 1", "bonds_angstrom": {"O193": 1.794, "O106": 1.815, "O264": 1.864, "O101": 1.951}, "iao_charge": 1.12, "Ga 2p shift, eV": {"HSE06": 1.2, "r²SCAN": 1.16, "PBEsol": 1.12}, "parts_of_PBEsol's_shift_eV": {"initial_state": 1.01, "final_state": 0.11}, "change_eV": {"HSE06": 1.1, "r²SCAN": 1.04, "PBEsol": 0.99}, "parts_of_PBEsol's_change_eV": {"initial_state": 0.93, "final_state": 0.06}}], "near_atoms_angstrom": {"O101": [-0.01, -1.16, 0.23], "Al164": [-0.68, 0.1, 1.31], "H271": [1.35, 0.6, 0.99], "O215": [0.69, 1.23, 1.37], "Ga11": [0.88, -1.39, -1.49], "O240": [-2.09, 0.81, 0.49], "O106": [1.99, 0.04, -1.56], "H272": [-1.99, -1.6, 0.31], "Zn47": [-2.31, 0.73, -1.5], "Al179": [2.76, 1.59, -1.2], "O199": [1.21, -1.58, 2.76], "O61": [-2.92, -1.69, 0.53], "O205": [2.97, 0.42, 1.87], "Al192": [0.57, 3.46, -0.49], "Al154": [2.13, 1.97, 2.31], "O62": [2.24, 2.95, -0.19], "Al172": [-3.88, -0.11, 0.88], "O138": [0.64, 3.28, -2.22], "Al183": [2.88, -1.16, 2.56], "O250": [-2.46, -3.25, 2.51], "Al168": [-3.52, -3.28, -0.14], "O259": [-2.1, -4.37, 0.01]}, "PBEsol's initial-state changes of the near atoms' lines, with no hole, eV": {"O101 1s": 1.14, "Al164 2p": 1.18, "O215 1s": 2.44, "Ga11 2p": 0.93, "O240 1s": 1.65, "O106 1s": 0.48, "Zn47 2p": 1.33, "Al179 2p": 0.69, "O199 1s": 0.87, "O61 1s": 2.73, "O205 1s": 0.84, "Al192 2p": 0.4, "Al154 2p": 1.02, "O62 1s": 1.32, "Al172 2p": 1.25, "O138 1s": 0.82, "Al183 2p": 0.69, "O250 1s": 1.16, "Al168 2p": 1.38, "O259 1s": 1.33}}, {"charge": "+2", "net_spin_moment_mu_B": 0, "Fermi levels at which our DFT code's HSE06 has it lowest of the charges that stayed at the defect, in eV over the valence edge of amorphous InGa₃Zn₂O₈ where that layer comes nearest, in a gap of 2.86 eV": [2.19, 2.86], "place": "0.9 Å into the amorphous InGa₃Zn₂O₈ from interface 1", "new_bonds_angstrom": {"Ga3–O103": 2.21, "Ga11–H272": 1.65, "Ga14–O115": 2.01, "Zn47–O204": 2.06, "Zn47–H272": 1.68, "O98–Al182": 2.13, "O138–H271": 0.96, "Al157–O230": 2.11}, "broken_bonds_angstrom": {"Ga14–O138": 3.67, "Ga25–O106": 3.12, "Zn47–O226": 2.61, "Al180–O230": 2.59}, "atoms_with_a_hole": [{"atom": "O215", "which": "3.3 Å from the defect's centre", "place": "2.4 Å into the amorphous Al₂O₃ from interface 1", "bonds_angstrom": {"Al164": 1.773, "Al154": 1.794, "Al192": 1.857}, "bond_angles_degrees": [98, 130, 131], "iao_charge": -0.89, "O 1s shift, eV": {"HSE06": 1.36, "r²SCAN": 1.31, "PBEsol": 1.24}, "parts_of_PBEsol's_shift_eV": {"initial_state": 1.16, "final_state": 0.08}, "change_eV": {"HSE06": 0.86, "r²SCAN": 0.84, "PBEsol": 0.81}, "parts_of_PBEsol's_change_eV": {"initial_state": 0.76, "final_state": 0.05}}, {"atom": "O138", "which": "bonded to the added H", "place": "1.6 Å into the amorphous InGa₃Zn₂O₈ from interface 1", "bonds_angstrom": {"H271": 0.963, "Ga3": 1.945, "Zn59": 2.059}, "bond_angles_degrees": [94, 105, 130], "iao_charge": -0.86, "O 1s shift, eV": {"HSE06": 1.51, "r²SCAN": 1.53, "PBEsol": 1.37}, "parts_of_PBEsol's_shift_eV": {"initial_state": 0.58, "final_state": 0.79}, "change_eV": {"HSE06": 1.94, "r²SCAN": 1.9, "PBEsol": 1.72}, "parts_of_PBEsol's_change_eV": {"initial_state": 1.14, "final_state": 0.58}}, {"atom": "Zn47", "which": "bonded to the added H", "place": "0.3 Å into the amorphous InGa₃Zn₂O₈ from interface 1", "bonds_angstrom": {"H272": 1.679, "O246": 1.919, "O240": 1.984, "O204": 2.06}, "iao_charge": 1.53, "Zn 2p shift, eV": {"HSE06": 1.39, "r²SCAN": 1.38, "PBEsol": 1.33}, "parts_of_PBEsol's_shift_eV": {"initial_state": 1.53, "final_state": -0.2}, "change_eV": {"HSE06": 0.85, "r²SCAN": 0.84, "PBEsol": 0.78}, "parts_of_PBEsol's_change_eV": {"initial_state": 1.06, "final_state": -0.28}}, {"atom": "Ga11", "which": "bonded to the added H", "place": "0.6 Å into the amorphous InGa₃Zn₂O₈ from interface 1", "bonds_angstrom": {"H272": 1.653, "O193": 1.795, "O106": 1.809, "O101": 1.894}, "iao_charge": 0.96, "Ga 2p shift, eV": {"HSE06": 0.65, "r²SCAN": 0.65, "PBEsol": 0.63}, "parts_of_PBEsol's_shift_eV": {"initial_state": 0.8, "final_state": -0.17}, "change_eV": {"HSE06": 0.55, "r²SCAN": 0.53, "PBEsol": 0.5}, "parts_of_PBEsol's_change_eV": {"initial_state": 0.71, "final_state": -0.21}}], "near_atoms_angstrom": {"H272": [-0.68, -0.66, 0.26], "H271": [0.33, 0.93, -0.93], "O138": [0.14, 1.84, -0.68], "Ga11": [0.24, -2.03, 0.33], "O106": [1.91, -1.33, 0.37], "Zn47": [-2.28, -0.29, 0.63], "Al179": [2.49, 0.32, 0.74], "O246": [-2.56, 0.6, -1.04], "O112": [2.73, 0.74, -0.92], "O226": [-1.46, 1.8, 1.96], "O62": [1.89, 1.68, 1.7], "Ga3": [-1.62, 2.21, -1.42], "Al192": [0.23, 1.87, 2.46], "O101": [-0.11, -2.42, 2.15], "O193": [-0.47, -3.08, -0.95], "O215": [0.26, 0.23, 3.33], "Zn59": [1.99, 2.53, -1.24], "Al164": [-0.84, -1.16, 3.21], "O240": [-2.35, -0.45, 2.61], "O266": [-0.96, 2.34, -3.14], "O75": [1.34, 0.04, -3.88]}, "PBEsol's initial-state changes of the near atoms' lines, with no hole, eV": {"O138 1s": 1.14, "Ga11 2p": 0.71, "O106 1s": 0.17, "Zn47 2p": 1.06, "Al179 2p": 0.26, "O246 1s": 0.38, "O112 1s": 0.4, "O226 1s": 0.04, "O62 1s": 0.86, "Ga3 2p": 0.19, "Al192 2p": 0.69, "O101 1s": 0.54, "O193 1s": 0.2, "O215 1s": 0.76, "Zn59 2p": 0.57, "Al164 2p": 0.35, "O240 1s": 0.54, "O266 1s": 0.22, "O75 1s": 0.33}}], "agreement_of_the_functionals_on_the_changes": {"margin": 0.1, "all methods": {"on_each_atom's_sign": {"agree": 8, "disagree": 0}, "on_each_pair's_order": {"agree": 27, "disagree": 0, "too_close_to_tell": 1}}, "r²SCAN against HSE06": {"on_each_atom's_sign": {"agree": 8, "disagree": 0}, "on_each_pair's_order": {"agree": 27, "disagree": 0, "too_close_to_tell": 1}, "mean_difference": -0.04, "mean_absolute_difference_as_percent_of_the_mean_size": 2.9, "mean_absolute_difference_in_changes_between_atoms_as_percent_of_their_mean_size": 3.1}, "PBEsol against HSE06": {"on_each_atom's_sign": {"agree": 7, "disagree": 0}, "on_each_pair's_order": {"agree": 20, "disagree": 0, "too_close_to_tell": 1}, "mean_difference": -0.123, "mean_absolute_difference_as_percent_of_the_mean_size": 9.0, "mean_absolute_difference_in_changes_between_atoms_as_percent_of_their_mean_size": 9.6}}, "median minutes for one hole on 32 CPUs, with each functional starting from the last one's orbitals": {"PBEsol": 7.7, "r²SCAN": 5.2, "HSE06": 64.5}, "run_times": ["single points of the ground state in VASP, in PBEsol, then r²SCAN, then HSE06, 3 runs (270 to 271 atoms): 4,550 to 7,076 s each on 32 vCPUs (AMD EPYC).", "single points with a core hole in VASP, in PBEsol, then r²SCAN, then HSE06, 24 runs (270 to 271 atoms): 3,157 to 7,929 s each on 32 vCPUs (AMD EPYC, Intel Xeon)."]}